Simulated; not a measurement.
{"formula": "C8H6O2", "space_group": "P2_1/c", "property": "refractive index and optical absorption", "method": {"name": "r²SCAN+rVV10 by independent particles, moved to HSE06's gap, without excitons, local fields, phonons or spin–orbit coupling", "program": "dft", "known_error": "In our tests on three crystals of molecules or rare-gas atoms the refractive index was 6 to 9% too high, partly because their relaxed cells are denser than the measured ones."}, "notes": ["Local fields, which are strong in a molecule or a molecular ion, would lower the index most along its bonds, and can halve the birefringence, though they hardly changed a carbonate's.", "The onsets rest on HSE06's gap, which is too narrow in such crystals, and leave out excitons, which lower a real edge and so take back much of that error, or reverse it. In our two tests, that gap lay 0.3 and 0.4 eV above the measured edge of absorption.", "The remaining notes are on the crystal's structure and ground state.", "In a crystal of molecules, the gap in r²SCAN+rVV10 was typically 35 to 45% narrower than by G₀W₀ in our tests."], "values": {"refractive_index_at_long_wavelengths": 1.82, "electronic_permittivity": 3.3, "refractive_index_at_589_nm": 1.87, "refractive_index_at_589_nm_by_polarisation": {"along b": 1.64, "at 8° from a": 1.86, "nearly perpendicular to the ab plane": 2.1}, "birefringence_at_long_wavelengths": 0.405, "birefringence_at_589_nm": 0.462, "abbe_number": 19, "onset_of_direct_absorption_at_1_per_μm_eV": 4.26, "onset_above_band_gap_eV": 0.29, "onset_of_direct_absorption_at_10_per_μm_eV": 4.52, "direct_absorption_at_589_nm_per_μm": 0, "efficiency_of_an_ideal_solar_cell_0.5_μm_thick_by_direct_absorption_percent": 0.0}, "structure": {"cell": {"a": 10.99, "b": 3.708, "c": 15.472, "beta": 109.13}, "sites": [["C", "4e", 0.0895, 0.2131, 0.4384], ["C", "4e", 0.1164, 0.1046, 0.361], ["C", "4e", 0.1811, 0.1633, 0.5242], ["C", "4e", 0.2343, 0.5606, 0.8689], ["C", "4e", 0.2642, 0.6797, 0.7876], ["C", "4e", 0.2982, 0.5057, 0.0328], ["C", "4e", 0.3244, 0.6204, 0.9549], ["C", "4e", 0.3909, 0.5638, 0.1247], ["H", "4e", -0.0024, 0.1627, 0.931], ["H", "4e", 0.0468, 0.1467, 0.2935], ["H", "4e", 0.1629, 0.2499, 0.5858], ["H", "4e", 0.357, 0.6782, 0.3022], ["H", "4e", 0.3715, 0.0874, 0.6803], ["H", "4e", 0.4146, 0.7556, 0.9613], ["O", "4e", 0.1937, 0.6322, 0.7092], ["O", "4e", 0.4843, 0.7385, 0.6406]], "relaxed_in": "r²SCAN+rVV10", "starting_structure": "a measured one from the Crystallography Open Database"}, "ground_state": {"method": "r²SCAN+rVV10", "program": "dft", "energy_above_hull_meV_per_atom": 256, "magnetic_order": "none"}, "notes_on_the_results": {"notes": ["Every transition is moved up by 1.15 eV, which makes the least direct gap 3.96 eV, as in HSE06. That is also its band gap.", "The transition across r²SCAN+rVV10's least direct gap, at Γ, is weak: its Kane energy 2|p|²/m is 0.01 eV, as a mean over polarisations. The first transition at that point whose mean Kane energy is 1 eV or more lies 0.79 eV higher.", "Some polarisation reaches 1 per μm at 4.23 eV, and at 4.34 eV all of them do, a spread of 0.11 eV. The first polarisation lies at 49° from a and the last at 29° from c, 89° apart.", "Up to 11 eV, the mean ε₂, smoothed by 0.1 eV, has peaks of 6.3 at 5.4 eV, 3.2 at 7.3 eV and 1.4 at 8.7 eV.", "The remaining notes are on the crystal's structure and ground state.", "Its volume ends 7% smaller than in the measured structure from which it began. The calculation leaves out thermal and zero-point expansion."]}, "run_times": {"this_property": ["HSE06 single point with band energies (64 atoms, 18 k-points, bands at 7 k-points): 64 s on 32 vCPUs (Intel Xeon).", "r²SCAN+rVV10 single point with independent-particle optics (64 atoms, 30 k-points, 249 bands, k·p interpolation between the k-points): 46 s on 16 vCPUs (AMD EPYC).", "r²SCAN+rVV10 single point with independent-particle optics (64 atoms, 30 k-points, 1 k-point for the optics, 88 empty bands): 15 s on 16 vCPUs (AMD EPYC).", "Together these used 50 vCPU-minutes."]}}